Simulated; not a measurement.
{"formula": "Cr2MnAl", "space_group": "Immm", "property": "band gap", "method": {"name": "HSE06, without phonons or spin–orbit coupling", "program": "dft", "known_error": "In our tests HSE06 closed several narrow gaps, of up to 0.3 eV, and an optical one of 0.75 eV. A zero can also be false where the real crystal has a lower symmetry."}, "notes": ["The remaining notes are on the crystal's structure and ground state.", "r²SCAN puts the magnetic metals Cr, Fe and Co too low in energy beside many of their compounds, so one that has been made can seem unstable, most of all where that element is among its competing phases.", "r²SCAN can give a metal moments that are too large, or that the real one lacks, and can choose the wrong order.", "r²SCAN's large moments on Cr made several metals' volumes over 5% too large in our tests."], "values": {"band_gap_eV": 0.0}, "structure": {"cell": {"a": 3.041, "b": 4.25, "c": 8.615}, "sites": [["Cr", "4i", 0, 0, 0.2419], ["Mn", "2b", 0, 0.5, 0.5], ["Al", "2d", 0.5, 0, 0.5]], "relaxed_in": "r²SCAN", "starting_structure": "a calculated one from the Alexandria database"}, "ground_state": {"method": "r²SCAN", "program": "dft", "energy_above_hull_meV_per_atom": 45, "band_gap_eV": 0.0, "magnetic_order": "antiferromagnetic"}, "run_times": {"this_property": ["HSE06 single point with band energies (8 atoms, 180 k-points, bands at 15 k-points, spin-polarised): 38 s on 16 vCPUs (AMD EPYC).", "HSE06 single point (8 atoms, 180 k-points, spin-polarised): 31 s on 16 vCPUs (AMD EPYC).", "Together these used 18 vCPU-minutes."]}}